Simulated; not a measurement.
{"formula": "Rb2PbU3O12", "space_group": "R-3m", "property": "band gap", "method": {"name": "HSE06, without phonons or spin–orbit coupling, but for the values that name the coupling", "program": "dft", "known_error": "In our three tests on gaps that end in an empty f level, HSE06 without spin–orbit coupling lay 0 to 1.1 eV above the measured optical gap."}, "notes": ["The change that spin–orbit coupling makes to the gap is from HSE06 made self-consistent with it.", "Coordinates of k are in the reciprocal axes of the conventional cell."], "structure": {"cell": {"a": 7.956, "c": 18.795}, "sites": [["Rb", "6c", 0, 0, 0.3786], ["Pb", "3a", 0, 0, 0], ["U", "9d", 0.5, 0, 0.5], ["O", "18h", 0.1273, 0.8727, 0.1856], ["O", "18h", 0.1308, 0.8692, 0.9363]], "relaxed_in": "r²SCAN", "starting_structure": "a calculated one from the Alexandria database"}, "values": {"band_gap_eV": 3.11, "gap_type": "direct", "valence_top_at": "zone-boundary point k = (0, 0, 1.5)", "conduction_bottom_at": "zone-boundary point k = (0, 0, 1.5)", "least_direct_gap_eV": 3.11, "band_gap_with_spin_orbit_eV": 2.89, "gap_type_with_spin_orbit": "indirect", "least_direct_gap_with_spin_orbit_eV": 2.94}, "ground_state": {"method": "r²SCAN", "program": "dft", "energy_above_hull_meV_per_atom": 47, "band_gap_eV": 2.15, "band_gap_with_spin_orbit_eV": 1.75, "magnetic_order": "none"}, "run_times": {"this_property": ["HSE06 single point with band energies, 2 runs (18 atoms): 48 s (16 k-points, bands at 1 k-point) and 97 s (3×3×3 k-mesh, bands at 4 k-points) on 16 vCPUs (Intel Xeon).", "HSE06+SOC single point with band energies (18 atoms, 16 k-points, bands at 1 k-point): 2.0 min on 32 vCPUs (Intel Xeon).", "Together these used 1.7 vCPU-hours."]}}